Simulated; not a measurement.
{"material": "Hf0.5Zr0.5O2 with Ga on 6.25% of the cation sites and compensating vacancies on 1.56% of the O sites, as a (001) film at -1% biaxial strain", "wanted": "its permittivity, stiffness and piezoelectric constants", "series": ["Hf0.5Zr0.5O2 with 2 X on cation sites and 1 anion vacancy, in a cell of 32 formula units, as a (001) film at -1% strain: the element X changes", "Hf0.5Zr0.5O2 with 2 Ga on cation sites and 1 anion vacancy, in a cell of 32 formula units, as a (001) film: the strain changes", "Fluorite oxides with 2 Ga on cation sites and 1 anion vacancy, in a cell of 32 formula units, as a (001) film at -1% strain: the host changes"], "method": "Plane-wave PAW DFT in our DFT code, at 0 K, in a neutral periodic cell of 32 formula units, Hf15Zr15Ga2O63, with a smooth cutoff centred at 570 eV (510 in HSE06). Structures were searched with the learned potential PET-MAD, and relaxed on the forces of r²SCAN+rVV10. The cations are in one fixed quasi-random arrangement. Vacancies and guest anions are on the lowest sites that a search of each stress-free phase found. The search for the tetragonal phase leans against forms in which Hf and Zr lose their eighth bond, so such a form can lie lower. The film is a bulk cell with no surfaces, whose plane is held at this strain from the same composition's stress-free polar phase (positive is tensile). It can stretch and shear out of that plane. The other phases are clamped to that plane, each in the lowest of the orientations that fit it best. One that wasn't found may last in an orientation that fits less well. Values in r²SCAN, PBEsol and LDA are each relaxed again in that functional, on its own lattice. Gaps are between the last filled and the first empty level on four k-points that include Γ, after a search for lower electronic states, and HSE06's are on the r²SCAN+rVV10 structures. Optical permittivities and Born charges are by perturbation theory, on k-points that our DFT code refines. The ions' harmonic response, the stiffness and the Berry phases are by finite differences on the k-point (¼, ¼, ¼).", "definitions": "Permittivities are relative and at fixed strain, stiffnesses are at fixed field, and piezoelectric constants are the proper ones. All are those of one domain, with no part from moving walls, hopping defects or a change of phase. Axes 1, 2 and 3 are x, y and z, which lie along or near each cell's a, b and c. In the polar phase a is the long axis, and c points along the polarisation as counted from the fluorite structure. The tetragonal phase has a cell like the fluorite's, and its fourfold axis is that of its largest shift, which is usually a. d33f is along the normal of the film, with the plane across it clamped. A mean is a third of the trace. Stiffnesses are the slopes of the stress in the strained state, and C13 is that of σ3. The effective polar frequency is that at which one vibration with all the Born charges' strength would give the ions' part of the permittivity. The shifts are means along axis 3, for a field or a strain along it, and linearity is tested only there. Coordinations are Hoppe's effective ones.", "known_errors": ["Mean errors of r²SCAN+rVV10 against measurements at room temperature, with marks that were set beforehand: monoclinic and polar fluorites' static permittivity, 17% on 4 values (mark 25%); bulk yttria-stabilised zirconia's static permittivity, 21% on 4 values (mark 20%) and 44% on 1 change with doping, which misses; doped tetragonal and cubic films' static permittivity, 41% on 6 values (mark 25%), which misses; yttria-stabilised zirconia's optical permittivity, 9% on 1 value (mark 10%).", "For HfO2 and its alloys alone, the sizes were off by these amounts: static permittivity −31 to +145% (8 values).", "For ZrO2 and its alloys alone, the sizes were off by these amounts: static permittivity −11 to +27% (6 values); optical permittivity +9% (1 value).", "Laboratories differ by up to about half on these permittivities. Stiffnesses, piezoelectric constants, strained films and uncompensated vacancies weren't checked against measurements.", "Against denser k-meshes, in one or two doped cells, the semilocal permittivities, stiffnesses and e33 moved by 0.2% at most, and the shears' e by under 2%, but the one k-point splits tetragonal HfO2's two equal principal values by up to 6%.", "In 16 polar cells VASP, along our DFT code's patterns of shifts, differed on average by 2.9% in the ions' part of ε33, 3.7% in e33 and 0.6% in C33.", "In 3 doped hafnias, the standard deviation between two or three quasi-random arrangements was 0 to 2% in the monoclinic phase's mean static permittivity, 1 to 5% in the polar one's, 18 to 39% in the tetragonal one's and 7 to 43% in e33.", "In 5 doped zirconias, the standard deviation between two or three quasi-random arrangements was 0 to 1% in the monoclinic phase's mean static permittivity, 1 to 10% in the polar one's, 2 to 7% in the tetragonal one's and 3 to 32% in e33."], "doubts": ["Some of these results are doubtful; see the notes after them."], "phases": {"polar orthorhombic (Pca2₁)": {"mean_static_permittivity": {"r²SCAN+rVV10": 23.7, "r²SCAN": 24.3, "PBEsol": 25.0, "LDA": 24.0}, "static_permittivity_normal_to_the_film": {"r²SCAN+rVV10": 27.5, "r²SCAN": 28.1, "PBEsol": 28.8, "LDA": 27.7}, "static_permittivity_11_22_33": {"r²SCAN+rVV10": [19.7, 23.7, 27.5], "r²SCAN": [20.1, 24.5, 28.1], "PBEsol": [20.9, 25.5, 28.8], "LDA": [19.9, 24.3, 27.7]}, "mean_optical_permittivity": {"r²SCAN+rVV10": 4.84, "r²SCAN": 4.82, "PBEsol": 5.27, "LDA": 5.27}, "e33_C_per_m2": {"r²SCAN+rVV10": -0.86, "r²SCAN": -0.77, "PBEsol": -0.77, "LDA": -0.87}, "e31_C_per_m2": {"r²SCAN+rVV10": -0.92, "r²SCAN": -1.24, "PBEsol": -0.72, "LDA": -0.31}, "e32_C_per_m2": {"r²SCAN+rVV10": -1.56, "r²SCAN": -1.56, "PBEsol": -1.49, "LDA": -1.39}, "e15_C_per_m2": {"r²SCAN+rVV10": -0.07, "r²SCAN": -0.15, "PBEsol": -0.06, "LDA": 0.03}, "e24_C_per_m2": {"r²SCAN+rVV10": 0.93, "r²SCAN": 0.93, "PBEsol": 0.99, "LDA": 1.03}, "d33f_pm_per_V": {"r²SCAN+rVV10": -2.09, "r²SCAN": -1.89, "PBEsol": -1.94, "LDA": -2.09}, "C11_C22_C33_GPa": {"r²SCAN+rVV10": [381, 403, 414], "r²SCAN": [361, 399, 411], "PBEsol": [366, 386, 397], "LDA": [398, 410, 418]}, "C23_C13_C12_GPa": {"r²SCAN+rVV10": [143, 116, 165], "r²SCAN": [141, 108, 154], "PBEsol": [140, 116, 162], "LDA": [150, 132, 180]}, "C44_C55_C66_GPa": {"r²SCAN+rVV10": [77, 76, 118], "r²SCAN": [76, 71, 113], "PBEsol": [71, 71, 112], "LDA": [75, 78, 121]}, "gap_eV": {"r²SCAN+rVV10": 4.08, "r²SCAN": 4.1, "PBEsol": 3.62, "LDA": 3.65, "HSE06": 5.21}, "lattice_constants_A": {"r²SCAN+rVV10": [5.191, 4.977, 5.091], "r²SCAN": [5.211, 4.988, 5.104], "PBEsol": [5.183, 4.973, 5.086], "LDA": [5.133, 4.936, 5.046]}, "what_explains_them_in_r²SCAN+rVV10": {"angles_deg": [90.2, 90.3, 90.0], "volume_per_cation_site_A3": 32.88, "density_g_per_cm3": 8.196, "by_element": {"Ga": {"coordination": 5.1, "bond_A": 1.968, "bader_charge_e": 2.01, "mean_born_charge_e": 3.51, "shift_against_O_pm_per_MV_per_cm": 0.86, "shift_against_O_pm_per_percent_of_strain": -1.38}, "Hf": {"coordination": 6.7, "bond_A": 2.122, "bader_charge_e": 2.73, "mean_born_charge_e": 5.21, "shift_against_O_pm_per_MV_per_cm": 0.92, "shift_against_O_pm_per_percent_of_strain": -0.65}, "Zr": {"coordination": 6.6, "bond_A": 2.13, "bader_charge_e": 2.68, "mean_born_charge_e": 5.3, "shift_against_O_pm_per_MV_per_cm": 0.98, "shift_against_O_pm_per_percent_of_strain": -0.77}, "O": {"coordination": 3.4, "bond_A": 2.116, "bader_charge_e": -1.35, "mean_born_charge_e": -2.61}}, "mean_stress_in_the_plane_GPa": -4.5, "anions'_mean_polar_shift_A": 0.255, "vacancies'_and_guest_anions'_sites": [{"what": "anion vacancy", "bonded_sites": ["Ga", "Zr", "Zr"], "nearest_dopant_A": 2.1}], "effective_polar_frequency_per_cm": 300, "ions'_part_of_the_permittivity_33": {"linear": 22.7, "between fields of ±1 MV/cm": 22.8}, "with_the_ions_clamped": {"e33_C_per_m2": 0.6, "C33_GPa": 454}, "ions'_part_of_e33_C_per_m2": {"linear": -1.46, "between strains of ±0.5%": -1.47}}}, "tetragonal (P4₂/nmc)": {"orientation": "It has its fourfold axis in the film's plane.", "mean_static_permittivity": {"r²SCAN+rVV10": 45.4, "r²SCAN": 43.7, "PBEsol": 48.0, "LDA": 38.1}, "static_permittivity_normal_to_the_film": {"r²SCAN+rVV10": 63.1, "r²SCAN": 65.5, "PBEsol": 65.9, "LDA": 48.7}, "static_permittivity's_principal_values": {"r²SCAN+rVV10": [18.2, 54.9, 63.2], "r²SCAN": [19.0, 46.3, 65.6], "PBEsol": [19.5, 58.3, 66.2], "LDA": [19.5, 46.0, 48.8]}, "mean_optical_permittivity": {"r²SCAN+rVV10": 4.86, "r²SCAN": 4.82, "PBEsol": 5.3, "LDA": 5.31}, "gap_eV": {"r²SCAN+rVV10": 4.65, "r²SCAN": 4.65, "PBEsol": 4.14, "LDA": 4.13, "HSE06": 5.79}, "lattice_constants_A": {"r²SCAN+rVV10": [5.191, 4.977, 5.076], "r²SCAN": [5.211, 4.988, 5.105], "PBEsol": [5.183, 4.973, 5.068], "LDA": [5.133, 4.936, 5.025]}, "share_of_Hf_and_Zr_with_eight_bonds_of_those_that_vacancies_allow": {"r²SCAN+rVV10": 0.95, "r²SCAN": 0.57, "PBEsol": 0.95, "LDA": 1.0}, "what_explains_them_in_r²SCAN+rVV10": {"angles_deg": [89.6, 89.4, 90.0], "volume_per_cation_site_A3": 32.78, "density_g_per_cm3": 8.221, "by_element": {"Ga": {"coordination": 4.0, "bond_A": 1.886, "bader_charge_e": 1.99, "mean_born_charge_e": 3.3, "shift_against_O_pm_per_MV_per_cm": 2.38}, "Hf": {"coordination": 6.4, "bond_A": 2.122, "bader_charge_e": 2.73, "mean_born_charge_e": 5.25, "shift_against_O_pm_per_MV_per_cm": 4.02}, "Zr": {"coordination": 6.6, "bond_A": 2.143, "bader_charge_e": 2.69, "mean_born_charge_e": 5.37, "shift_against_O_pm_per_MV_per_cm": 3.98}, "O": {"coordination": 3.2, "bond_A": 2.115, "bader_charge_e": -1.35, "mean_born_charge_e": -2.63}}, "mean_stress_in_the_plane_GPa": -3.3, "anions'_mean_tetragonal_shift_along_a_b_c_A": [0.27, 0.0, 0.05], "vacancies'_and_guest_anions'_sites": [{"what": "anion vacancy", "bonded_sites": ["Ga", "Hf", "Hf", "Hf"], "nearest_dopant_A": 2.4}], "effective_polar_frequency_per_cm": 205, "ions'_part_of_the_permittivity_33": {"linear": 58.0, "between fields of ±1 MV/cm": 96.3}}}, "monoclinic (P2₁/c)": {"orientation": "It has its long axis (when stress-free) along the film's normal and its twofold axis in the film's plane.", "mean_static_permittivity": {"r²SCAN+rVV10": 18.3, "r²SCAN": 18.6, "PBEsol": 19.1, "LDA": 18.1}, "static_permittivity_normal_to_the_film": {"r²SCAN+rVV10": 15.9, "r²SCAN": 16.2, "PBEsol": 16.5, "LDA": 15.6}, "static_permittivity's_principal_values": {"r²SCAN+rVV10": [15.4, 19.4, 20.1], "r²SCAN": [15.6, 19.6, 20.5], "PBEsol": [16.0, 20.3, 20.9], "LDA": [15.2, 19.2, 20.0]}, "mean_optical_permittivity": {"r²SCAN+rVV10": 4.71, "r²SCAN": 4.67, "PBEsol": 5.1, "LDA": 5.11}, "gap_eV": {"r²SCAN+rVV10": 4.26, "r²SCAN": 4.33, "PBEsol": 3.72, "LDA": 3.71, "HSE06": 5.41}, "lattice_constants_A": {"r²SCAN+rVV10": [5.191, 4.977, 5.301], "r²SCAN": [5.211, 4.988, 5.329], "PBEsol": [5.183, 4.973, 5.309], "LDA": [5.133, 4.936, 5.259]}, "what_explains_them_in_r²SCAN+rVV10": {"angles_deg": [98.1, 90.2, 90.0], "volume_per_cation_site_A3": 33.89, "density_g_per_cm3": 7.951, "by_element": {"Ga": {"coordination": 5.3, "bond_A": 1.992, "bader_charge_e": 2.0, "mean_born_charge_e": 3.51, "shift_against_O_pm_per_MV_per_cm": 0.95}, "Hf": {"coordination": 6.6, "bond_A": 2.116, "bader_charge_e": 2.71, "mean_born_charge_e": 5.14, "shift_against_O_pm_per_MV_per_cm": 0.41}, "Zr": {"coordination": 6.5, "bond_A": 2.123, "bader_charge_e": 2.68, "mean_born_charge_e": 5.23, "shift_against_O_pm_per_MV_per_cm": 0.45}, "O": {"coordination": 3.4, "bond_A": 2.113, "bader_charge_e": -1.35, "mean_born_charge_e": -2.58}}, "mean_stress_in_the_plane_GPa": -4.2, "vacancies'_and_guest_anions'_sites": [{"what": "anion vacancy", "bonded_sites": ["Ga", "Hf", "Zr"], "nearest_dopant_A": 2.0}], "effective_polar_frequency_per_cm": 349, "ions'_part_of_the_permittivity_33": {"linear": 11.4, "between fields of ±1 MV/cm": 11.4}}}}, "changes": {"from": "Hf0.5Zr0.5O2 with Ga on 6.25% of the cation sites and compensating vacancies on 1.56% of the O sites, as a (001) film at 0% biaxial strain", "the polar phase's static permittivity normal to the film": {"r²SCAN+rVV10": -0.5, "r²SCAN": -0.6, "PBEsol": -0.1, "LDA": -0.4, "methods_agree_on_the_sign": "too close to tell"}, "the polar phase's e33, in C/m²": {"r²SCAN+rVV10": 0.37, "r²SCAN": 0.36, "PBEsol": 0.4, "LDA": 0.35, "methods_agree_on_the_sign": "yes"}, "the polar phase's d33 with its plane clamped, in pm/V": {"r²SCAN+rVV10": 1.02, "r²SCAN": 1.01, "PBEsol": 1.16, "LDA": 0.98, "methods_agree_on_the_sign": "yes"}, "the tetragonal phase's static permittivity normal to the film, with its fourfold axis in the film's plane": {"r²SCAN+rVV10": -8.2, "r²SCAN": 4.6, "PBEsol": 15.0, "LDA": -0.7, "methods_agree_on_the_sign": "no", "note": "In at least one method the other case's tetragonal cell is far from its pure phase."}, "the monoclinic phase's static permittivity normal to the film, with its long axis (when stress-free) along the film's normal and its twofold axis in the film's plane": {"r²SCAN+rVV10": 0.0, "r²SCAN": 0.1, "PBEsol": 0.0, "LDA": -0.1, "methods_agree_on_the_sign": "too close to tell"}}, "r²SCAN+rVV10_structure_of_the_polar_phase": {"cell_A": [[10.382, 0.0, 0.0], [0.0, 9.953, 0.0], [-0.051, -0.039, 10.182]], "fractional_positions": {"Ga": "0.0007 0.9933 0.9924; 0.7766 0.5050 0.7328", "Hf": "0.9842 0.9915 0.4984; 0.0156 0.7650 0.2424; 0.9861 0.4925 0.4982; 0.0063 0.2566 0.7520; 0.7338 0.7580 0.5004; 0.7362 0.2654 0.5108; 0.5168 0.7515 0.7495; 0.5172 0.7530 0.2488; 0.4771 0.4897 0.0039; 0.4849 0.4906 0.5049; 0.5108 0.2597 0.7509; 0.2687 0.9896 0.2512; 0.2355 0.7587 0.0015; 0.2329 0.7592 0.4999; 0.2289 0.2535 0.0005", "Zr": "0.0139 0.7599 0.7511; 0.9799 0.4916 0.9962; 0.0167 0.2546 0.2504; 0.7662 0.9904 0.7528; 0.7568 0.9891 0.2564; 0.7383 0.7525 0.9901; 0.7674 0.4904 0.2539; 0.7289 0.2725 0.9853; 0.4896 0.9883 0.0029; 0.4848 0.9911 0.5040; 0.5208 0.2585 0.2564; 0.2655 0.9894 0.7545; 0.2605 0.4918 0.7506; 0.2647 0.4893 0.2533; 0.2337 0.2579 0.5037", "O": "0.8663 0.8525 0.8668; 0.8832 0.8570 0.6189; 0.8645 0.8515 0.3686; 0.8906 0.8992 0.1135; 0.9324 0.5925 0.8180; 0.8180 0.5906 0.5646; 0.9374 0.5907 0.3165; 0.8181 0.5930 0.0781; 0.8527 0.3707 0.8627; 0.8864 0.3588 0.6218; 0.8682 0.3540 0.3747; 0.8786 0.3421 0.1174; 0.9166 0.1052 0.8601; 0.8232 0.0970 0.5837; 0.9280 0.0901 0.3218; 0.6165 0.8888 0.8735; 0.6334 0.8951 0.6252; 0.6164 0.8930 0.3747; 0.6413 0.8815 0.1250; 0.6830 0.6479 0.8153; 0.5655 0.6628 0.5672; 0.6833 0.6580 0.3225; 0.5651 0.6561 0.0687; 0.5976 0.3808 0.8876; 0.6375 0.4017 0.6391; 0.6192 0.3949 0.3831; 0.6299 0.3948 0.1288; 0.6748 0.1553 0.8221; 0.5678 0.1643 0.5734; 0.6859 0.1587 0.3357; 0.6111 0.1348 0.0896; 0.3685 0.8521 0.8771; 0.3825 0.8521 0.6267; 0.3673 0.8529 0.3753; 0.3897 0.8545 0.1254; 0.4310 0.5870 0.8216; 0.3162 0.5890 0.5679; 0.4350 0.5859 0.3207; 0.3114 0.5877 0.0729; 0.3548 0.3543 0.8756; 0.3826 0.3563 0.6265; 0.3698 0.3523 0.3782; 0.3833 0.3483 0.1259; 0.4311 0.0918 0.8285; 0.3193 0.0902 0.5752; 0.4367 0.0879 0.3215; 0.3264 0.0922 0.0738; 0.1149 0.8987 0.8813; 0.1329 0.8964 0.6251; 0.1155 0.8959 0.3752; 0.1454 0.8870 0.1299; 0.1827 0.6625 0.8223; 0.0686 0.6599 0.5702; 0.1814 0.6619 0.3182; 0.0605 0.6643 0.0652; 0.1074 0.3893 0.8744; 0.1303 0.3934 0.6256; 0.1187 0.3940 0.3756; 0.1307 0.3910 0.1236; 0.1756 0.1570 0.8217; 0.0660 0.1567 0.5761; 0.1834 0.1566 0.3248; 0.0666 0.1465 0.0764"}}, "notes_on_the_results": {"doubts": ["In r²SCAN the tetragonal cell has distorted with the cell's own period, and only 57% of the Hf and Zr that could have eight bonds keep them. That can halve its permittivity. The other methods are in a less distorted form.", "The tetragonal phase's ions don't respond linearly to fields of ±1 MV/cm in r²SCAN+rVV10, so its linear values may hold only for much smaller ones."]}, "run_times": ["one phase's search with PET-MAD, and its r²SCAN+rVV10 relaxations in our DFT code, 3 runs (95 atoms): 739 to 1,021 s each on 4 vCPUs (AMD EPYC).", "one phase's search with PET-MAD, and its r²SCAN+rVV10 relaxations in our DFT code, 3 runs (95 atoms): 730 to 1,269 s each on 8 vCPUs (AMD EPYC).", "one phase's r²SCAN+rVV10 relaxations in our DFT code as a clamped film, with starts and steps from PET-MAD, 3 runs (95 atoms): 219 to 351 s each on 8 vCPUs (AMD EPYC).", "r²SCAN+rVV10 relaxations and responses to fields and strains, for 3 phases, in our DFT code (95 atoms): 3,664 s on 16 vCPUs (AMD EPYC).", "the phases relaxed again in r²SCAN, in our DFT code, with steps from PET-MAD (95 atoms): 275 s on 8 vCPUs (AMD EPYC).", "r²SCAN relaxations and responses to fields and strains, for 3 phases, in our DFT code (95 atoms): 1,907 s on 16 vCPUs (AMD EPYC).", "the phases relaxed again in PBEsol, in our DFT code, with steps from PET-MAD (95 atoms): 171 s on 8 vCPUs (AMD EPYC).", "PBEsol relaxations and responses to fields and strains, for 3 phases, in our DFT code (95 atoms): 1,437 s on 16 vCPUs (AMD EPYC).", "the phases relaxed again in LDA, in our DFT code, with steps from PET-MAD (95 atoms): 233 s on 8 vCPUs (AMD EPYC).", "LDA relaxations and responses to fields and strains, for 3 phases, in our DFT code (95 atoms): 782 s on 16 vCPUs (AMD EPYC).", "HSE06 single points in our DFT code, with a search for lower electronic states (95 atoms): 26 s on one H200."]}